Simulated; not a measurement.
{"formula": "CuInTiSe3", "space_group": "Cmcm", "property": "plasma frequency and Fermi velocity", "method": {"name": "r²SCAN", "program": "The DFT code and BoltzTraP2 26.3.1", "known_error": "In our tests on 28 metals, its plasma frequencies missed the measured ones by 13% in the median and were mostly too high, most of all in the magnets Fe and FeSn, at 1.7 and 2.6 times the measured."}, "notes": ["BoltzTraP2 interpolated the bands from 6720 irreducible k-points. The sums over the Fermi surface are at 300 K, without spin–orbit coupling. The plasma frequency is Drude's, unscreened. All electrons are taken to have one mean free path λ, which isn't calculated. Correlations that make electrons heavier are left out.", "The remaining notes are on the crystal's structure and ground state.", "r²SCAN puts Cu's and Ag's filled d levels too high, so such a compound's gap is typically 0.6 to 1.1 eV too narrow, and can close."], "caution": "Some of these results are doubtful; see the notes after them.", "structure": {"cell": {"a": 3.711, "b": 14.196, "c": 9.842}, "sites": [["Cu", "4c", 0, 0.4627, 0.25], ["In", "4c", 0, 0.7512, 0.25], ["Ti", "4a", 0, 0, 0], ["Se", "4c", 0, 0.0686, 0.25], ["Se", "8f", 0, 0.3744, 0.0461]], "relaxed_in": "r²SCAN", "starting_structure": "a calculated one from the Open Quantum Materials Database"}, "values": {"plasma_frequency_eV": 0.65, "rms_fermi_velocity_1e5_m_per_s": 2.13, "resistivity_times_mean_free_path_1e-16_ohm_m2": 281, "lowest_plasma_frequency_eV": 0.33, "highest_plasma_frequency_eV": 0.91, "resistivity_times_mean_free_path_along_best_axis_1e-16_ohm_m2": 148, "resistivity_times_mean_free_path_along_worst_axis_1e-16_ohm_m2": 885}, "ground_state": {"method": "r²SCAN", "program": "dft", "energy_above_hull_meV_per_atom": 87, "magnetic_order": "none"}, "notes_on_the_results": {"notes": ["The plasma frequency is 0.91 eV along a, 0.56 along c and 0.33 along b, with a root mean square of 0.65. On their own k-mesh, these sums have 0.076 states per eV and atom at the Fermi level.", "The resistivity times λ is 148 × 10⁻¹⁶ Ω m² along a, 356 along c and 885 along b, with a harmonic mean of 281.", "In this method it has few carriers, whose number rests on a slight overlap of the bands, so these figures are only rough."]}, "run_times": {"this_property": ["r²SCAN single point with band energies, 18 runs (12 atoms, 180 k-points): from 7 s (bands at 72 k-points) to 2.3 min (bands at 1,120 k-points) on 16 vCPUs, summing to 15 min.", "BoltzTraP2, band interpolation and Boltzmann transport, 5 runs (12 atoms): from 2 s (6 bands, 72 irreducible k-points) to 50 s (7 bands, 2,568 irreducible k-points) on 4 vCPUs (AMD EPYC), summing to 63 s.", "BoltzTraP2, band interpolation and Boltzmann transport (12 atoms, 7 bands, 6,720 irreducible k-points): 2.2 min on 32 vCPUs (Intel Xeon).", "Together these used 5.2 vCPU-hours."]}}